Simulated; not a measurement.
{"formula": "La2I5Cl", "space_group": "Pm", "property": "effective masses", "method": {"name": "r²SCAN+rVV10 without spin–orbit coupling or phonons, as the bare bands' conductivity masses, averaged over each edge's carriers at 300 K", "program": "The DFT code and BoltzTraP2 26.3.1"}, "notes": ["A carrier's mass is the harmonic mean over directions.", "The distance to the next band is the least at one k-point, among the states within 0.1 eV of the edge.", "A density-of-states mass gives the effective density of states at 300 K, and can lie under the conductivity mass where a band isn't parabolic.", "Spin–orbit coupling on its heavy atoms can change the masses markedly.", "The remaining notes are on the crystal's structure and ground state.", "The gap of a halide in r²SCAN+rVV10 is typically 25 to 35% too narrow, by our tests.", "With spin–orbit coupling a gap in r²SCAN+rVV10 is usually too narrow, so it needn't be nearer the real one than the gap without."], "caution": "Some of these results are doubtful; see the notes after them.", "values": {"electron_mass_mₑ": 7.6, "electron_masses_by_direction_mₑ": {"at 12° from a": 6.1, "along b": 6.5, "at 12° from the normal to the ab plane": 13}, "electron_density_of_states_mass_mₑ": 4.3, "effective_density_of_conduction_states_at_300_K_per_cm3": 2.2e+20, "conduction_bottom_at": "Γ", "distance_to_the_next_conduction_band_eV": 0.08, "hole_mass_mₑ": 1.4, "hole_masses_by_direction_mₑ": {"at 7° from the normal to the ab plane": 0.89, "along b": 1.5, "at 7° from a": 2.9}, "hole_density_of_states_mass_mₑ": 1.4, "effective_density_of_valence_states_at_300_K_per_cm3": 4e+19, "valence_top_at": "Γ", "distance_to_the_next_valence_band_eV": 0.08}, "structure": {"cell": {"a": 8.584, "b": 4.521, "c": 8.978, "beta": 120.13}, "sites": [["La", "1a", 0, 0, 0], ["La", "1b", 0.3476, 0.5, 0.6819], ["I", "1a", 0.0449, 0, 0.6402], ["I", "1a", 0.4236, 0, 0.4653], ["I", "1a", 0.5937, 0, 0.9667], ["I", "1b", 0.3003, 0.5, 0.0555], ["I", "1b", 0.9902, 0.5, 0.2676], ["Cl", "1b", 0.7948, 0.5, 0.79]], "relaxed_in": "r²SCAN+rVV10", "starting_structure": "a calculated one from the Open Quantum Materials Database"}, "ground_state": {"method": "r²SCAN+rVV10", "program": "dft", "energy_above_hull_meV_per_atom": 33, "magnetic_order": "none"}, "notes_on_the_results": {"on_the_method": {"known_error": "We have no test on bands as narrow as its electrons', whose masses depend strongly on the functional, and whose real carriers often hop as small polarons, while in our tests the holes' masses of nine semiconductors were 13% off HSE06's."}}, "run_times": {"this_property": ["r²SCAN+rVV10 single point with band energies, 5 runs (8 atoms, 32 k-points): from 15 s (bands at 56 k-points) to 35 s (bands at 259 k-points) on 16 vCPUs (Intel Xeon), summing to 2.3 min.", "r²SCAN+rVV10 single point with band energies (8 atoms, 32 k-points, bands at 5 k-points): 14 s on 4 vCPUs (Intel Xeon).", "BoltzTraP2, band interpolation and Boltzmann transport (8 atoms, 16 bands, 562 irreducible k-points): 30 s on 4 vCPUs (AMD EPYC).", "Together these used 39 vCPU-minutes."]}}